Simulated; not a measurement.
{"formula": "Bi2CdS4", "space_group": "C2/m", "property": "the gap and the moments in a hybrid functional", "method": {"name": "a hybrid functional, starting from the crystal as relaxed in r²SCAN+rVV10", "program": "dft", "settings": {"hybrid": "r2SCANh"}, "run_in": "r²SCANh", "as_run": ["The DFT code calculated the crystal as relaxed in r²SCAN+rVV10, with no atom moved, in r²SCANh, which has 10% exact exchange at every range, with the rest of exchange and correlation from r²SCAN."], "in_general": "Bands and any moments are made self-consistent in the hybrid from the ground state's magnetic order, with atoms held and without spin–orbit coupling. The less a crystal screens, the more exact exchange it needs. In our tests against 125 nonmagnetic solids' measured gaps, HSE06 was mostly nearer where PBE0 gave under 5 eV, which averaged 0.5 too wide. PBE0 was nearer above. Beyond 6.5 eV both fell short. The DFT code gives the levels and the moments, and our own scripts find the band edges among them.", "caveats": ["Spin–orbit coupling, which is left out, may narrow this gap. In our tests on 266 insulators with bismuth, pooled over methods from PBE and r²SCAN to hybrids and G₀W₀, it took 0.45 eV off the gap in the median, and up to 1.7."]}, "notes": ["The DFT code calculated the crystal as relaxed in r²SCAN+rVV10, with no atom moved, in r²SCANh, which has 10% exact exchange at every range, with the rest of exchange and correlation from r²SCAN."], "structure": {"cell": {"a": 13.032, "b": 3.976, "c": 14.695, "beta": 116.31}, "sites": [["Bi", "4i", 0.2157, 0, 0.3683], ["Bi", "4i", 0.3485, 0, 0.1414], ["Cd", "2a", 0, 0, 0], ["Cd", "2c", 0, 0, 0.5], ["S", "4i", 0.0054, 0, 0.1762], ["S", "4i", 0.1761, 0, 0.6828], ["S", "4i", 0.3348, 0, 0.9573], ["S", "4i", 0.3933, 0, 0.5565]], "relaxed_in": "r²SCAN+rVV10", "starting_structure": "a calculated one from the Open Quantum Materials Database"}, "values": {"band_gap_by_r²SCANh_in_eV": 2.1}, "notes_on_the_results": {"notes": ["Band gap (r²SCANh): 2.10 eV, indirect, from a point near k = (0.01, 0.19, 0.01) to a point near k = (0.67, 0, 0). The least direct gap is 2.26 eV, at a point near k = (0.67, 0, 0). Spin–orbit coupling, which is left out, may narrow this gap. In our tests on 266 insulators with bismuth, pooled over methods from PBE and r²SCAN to hybrids and G₀W₀, it took 0.45 eV off the gap in the median, and up to 1.7. r²SCAN+rVV10's own gap is 1.62 eV, and its least direct gap is 1.78 eV. Here k is in the reciprocal axes of the conventional cell."]}, "run_times": {"this_calculation": ["r²SCANh single point with band energies (14 atoms, 36 k-points, bands at 12 k-points): 43 s on 16 vCPUs (AMD EPYC)."]}}